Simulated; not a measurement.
{"material": "amorphous C₉₁H₉ at 2.639 g/cm³", "nominal_atomic_percent": {"C": 91.0, "H": 9.0}, "how_its_cells_were_made": "Learned potentials (NEPs) cooled 6 melts of about 109 atoms (starting temperature 4000 K) at 140 K/ps, at the stated density. Of several coolings of each, the amorphous one of lowest energy was annealed by the learned potential PET-MAD. The amorphous ones were 3 from NEP89. VASP, in r²SCAN+rVV10 without spin, then relaxed each glass's atoms at 0 K. Springs hindered gas molecules from forming while it was hot. The density is an input. So fast a quench leaves far more dangling bonds than a real film has, and the composition may really crystallise or unmix.", "cell": "Number 1 of 3. One cell's values scatter about the glass's.", "atoms_in_the_cell": {"C": 98, "H": 10}, "structure": {"method": "A learned potential's quench, last relaxed in r²SCAN+rVV10 by our DFT code.", "cubic_cell_side_angstrom": 9.073, "positions_angstrom": {"C": [[5.23, 5.72, 5.34], [2.95, 0.97, 4.54], [4.19, 4.78, 3.51], [6.87, 3.02, 6.13], [8.54, 6.34, 3.99], [4.6, 5.69, 0.36], [1.6, 7.43, 7.8], [3.21, 0.99, 3.16], [4.14, 1.05, 0.63], [0.56, 0.6, 2.79], [2.92, 4.19, 1.64], [4.33, 1.07, 5.19], [2.68, 5.06, 5.22], [7.45, 1.06, 8.29], [3.64, 8.08, 6.67], [2.27, 8.37, 7.08], [2.77, 2.69, 8.5], [1.78, 0.46, 5.03], [7.83, 3.91, 4.06], [6.35, 8.18, 8.82], [3.91, 3.64, 8.4], [8.11, 0.05, 5.85], [1.51, 7.53, 3.72], [0.54, 1.93, 8.85], [2.22, 6.39, 8.65], [1.2, 5.37, 0.17], [4.58, 1.85, 6.39], [4.43, 8.54, 5.43], [4.15, 4.24, 0.72], [1.58, 1.09, 0.57], [6.56, 4.38, 8.51], [6.69, 9.02, 7.78], [8.14, 6.54, 0.11], [8.7, 7.57, 0.98], [7.83, 8.53, 1.53], [4.24, 7.01, 7.22], [5.34, 3.4, 1.29], [4.99, 1.86, 1.61], [5.36, 6.67, 6.33], [7.93, 4.47, 7.93], [7.54, 5.34, 4.47], [8.23, 0.48, 2.4], [0.1, 0.48, 6.75], [7.1, 1.24, 2.75], [5.17, 1.55, 4.07], [1.2, 3.76, 3.6], [8.81, 5.42, 8.73], [4.43, 1.58, 2.93], [6.88, 8.73, 6.41], [6.19, 3.11, 0.12], [5.98, 5.64, 8.91], [6.74, 6.76, 8.84], [1.86, 5.09, 3.9], [0.82, 8.86, 4.08], [4.12, 7.92, 4.05], [0.72, 3.82, 2.13], [5.16, 7.96, 1.86], [5.28, 7.98, 3.34], [8.53, 3.31, 1.75], [2.41, 4.55, 6.5], [1.45, 0.24, 6.38], [3.57, 4.73, 7.43], [0.12, 3.62, 4.6], [1.44, 0.05, 1.66], [3.93, 8.77, 1.24], [4.01, 5.22, 4.88], [3.12, 6.53, 2.16], [0.97, 7.74, 1.28], [0.18, 3.64, 5.98], [8.48, 2.49, 0.67], [1.95, 6.71, 1.02], [2.88, 7.69, 3.17], [5.37, 3.27, 8.02], [1.55, 4.34, 1.15], [5.9, 7.91, 5.66], [7.86, 7.56, 4.1], [2.97, 5.18, 2.8], [8.56, 8.62, 4.63], [1.34, 3.72, 6.85], [6.37, 8.68, 1.15], [3.64, 6.05, 8.21], [0.9, 6.3, 3.91], [7.14, 1.95, 0.34], [4.64, 6.46, 1.7], [6.55, 1.8, 3.95], [6.39, 7.45, 4.24], [6.17, 5.91, 4.17], [5.44, 5.34, 2.9], [2.82, 8.96, 2.26], [2.81, 1.58, 0.29], [8.0, 3.73, 6.75], [8.77, 1.08, 7.93], [6.31, 1.14, 1.5], [1.49, 2.9, 8.04], [7.07, 2.82, 4.77], [7.46, 3.81, 2.6], [5.64, 2.62, 6.76], [6.18, 4.2, 2.27]], "H": [[4.24, 3.69, 3.56], [4.69, 0.96, 8.76], [3.74, 1.82, 7.07], [1.97, 3.0, 3.76], [3.56, 8.16, 0.42], [4.43, 4.73, 6.79], [0.52, 7.49, 7.8], [2.96, 3.2, 2.07], [7.63, 5.39, 5.56], [0.81, 1.63, 2.96]]}}, "density": {"method": "It's an input.", "g_per_cm3": 2.64}, "pressure": {"method": "The static pressure at that density, in r²SCAN+rVV10 by our DFT code.", "known_error": "It was within 1.5 GPa of VASP's in 19 films. It depends on the quench, and isn't a prediction of a deposited film's stress.", "gpa": 7.0}, "thermal_conductivity": {"method": "Calculated by the harmonic theory of Allen and Feldman, in r²SCAN+rVV10 without spin, by our plane-wave PAW DFT code. That relaxed the cell's atoms again at its volume, to 0.003 eV/Å, and found its force constants by perturbation theory, at 500 eV and the k-point (¼, ¼, ¼). They were interpolated to 4×4×4 wavevectors. The long-ranged forces of the Born charges are left out in this cell, where the filled and empty levels at that k-point, which may be a defect's, lie within 0.5 eV, and the levels there are smeared by 0.05 eV. A mode's diffusivity sums its couplings to the others by the heat flux, and we gave that sum's delta function a Gaussian's standard deviation of 2.9 meV, which is four spacings of the lower half of the modes. The modes have Bose–Einstein statistics, and the structure is frozen at every temperature. Anharmonicity, the long free paths of sound waves, any electrons' heat and a film's interfaces are left out.", "known_error": "It failed its check, and can read far too low. For 17 films of silicon nitride, silicon and carbon at room temperature, it gave a median 0.7 of the measured value, and 0.4 to 1.0 for eight in ten. It told them apart no better than one constant does. Hydrogenated silicon came out at a third of the measured value, and a bulk diamond-like carbon at under a tenth. Three carbon films read 0.8 to 1.5 at room temperature, and 0.4 to 0.9 at 100 K.", "cautions": ["Some of these results are doubtful; see the notes after them."], "at_300_k_w_per_m_k": 1.86, "along_x_y_and_z_at_300_k_w_per_m_k": [2.42, 1.34, 1.83], "by_temperature_w_per_m_k": {"100 K": 0.416, "150 K": 0.794, "200 K": 1.18, "250 K": 1.55, "300 K": 1.86, "400 K": 2.35, "500 K": 2.67, "600 K": 2.9}, "notes_on_the_results": {"cautions": ["In this cell, halving or doubling the Gaussian changes the value at 100 K by 33%."]}}, "notes_on_the_results": {"remarks": ["3 of the 6 melts ended with crystallites or stacked layers, and are left out."]}, "run_times": ["r²SCAN+rVV10 relaxation, perturbation theory and Allen–Feldman sums in our DFT code (108 atoms): 363 s on 16 vCPUs (AMD EPYC)."]}